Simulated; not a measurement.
{"formula": "La12MgFe6", "space_group": "Im-3", "property": "magnetic ground state among collinear orders", "method": {"name": "r²SCAN", "program": "dft", "known_error": "On metals of V to Ni other than oxides and halides in our tests, it told rightly whether a magnet has a net moment or is an antiferromagnet in 82 of 96, made strong magnets' net moments 14% too large on average, and gave moments to 13 of 22 that have no magnetic order. Its competing phases and elements may have used any of our builds. Put on one zero, their energies agreed within 0.13 meV per atom in nine of ten, but about one magnetic run in fifty ended in another state."}, "notes": ["The moments are spins alone, and a site's is that within a sphere whose radius is about 0.4 of its atom's shortest bond.", "r²SCAN puts the magnetic metals Cr, Fe and Co too low in energy beside many of their compounds, so one that has been made can seem unstable, most of all where that element is among its competing phases.", "Plain r²SCAN's moments in the antiferromagnetic metals that we tested were about right where the measured ones are large, but 1 to 2 μB too high where those are about 2 μB or less. Plain r²SCAN also gives moments, small or large, to many metals that have no magnetic order."], "caution": "Some of these results are doubtful; see the notes after them.", "structure": {"cell": {"a": 10.346}, "sites": [["La", "24g", 0, 0.1975, 0.3022], ["Mg", "2a", 0, 0, 0], ["Fe", "12e", 0.1078, 0, 0.5]], "relaxed_in": "r²SCAN", "starting_structure": "a guess, made by putting other elements into a known structure and scaling its cell"}, "values": {"magnetic_order": "antiferromagnetic", "kind_of_order_is_decided_in_this_method": false, "net_moment_μB_per_formula_unit": 0.0, "site_moments_μB": {"La": [0.2, -0.2, 0.11, -0.11, 0.0], "Fe": [2.33, -2.33, 2.26, -2.26]}, "list_of_orders": [{"order": "the ground state's order (spins opposed in none of the Fe–Fe pairs at 2.23 Å and 1/3 at 4.22 Å)", "energy_meV_per_magnetic_atom": -16.2}, {"order": "spins opposed in none of the Fe–Fe pairs at 2.23 Å and 2/3 at 4.22 Å", "energy_meV_per_magnetic_atom": -14.2}, {"order": "parallel spins", "energy_meV_per_magnetic_atom": 0}, {"order": "spins opposed in 1/3 of the Fe–Fe pairs at 2.23 Å and 2/3 at 4.22 Å", "energy_meV_per_magnetic_atom": 67}, {"order": "spins opposed in all of the Fe–Fe pairs at 2.23 Å and half at 4.22 Å", "energy_meV_per_magnetic_atom": 233}]}, "ground_state": {"method": "r²SCAN", "program": "dft", "energy_above_hull_meV_per_atom": 155}, "notes_on_the_results": {"notes": ["By their coarse meshes of k-points, the list's energies can be several meV off.", "The magnetic order is undecided, since the lowest states are too close to rank with confidence. One of them has a net moment of 3.3 μB per formula unit, and the values are for another. Spins are parallel out to 2.23 Å, and opposed in 1/3 of the Fe–Fe pairs at 4.21 Å. The spins form alternating (100) layers, 1.1 to 2.9 Å apart.", "This is the lowest state found from 13 collinear starts. The list's distances and energies, per Fe, are from rougher runs with fewer k-points, on the structure relaxed from parallel spins. With the two compared states relaxed and with the full k-points, this state lies 22 meV per Fe below parallel spins. The list leaves out further states, from +74 up.", "By our own fit to the orders' energies, the couplings compete. So a non-collinear order, which this search leaves out, is likely to be lower.", "In its magnetic order, a distortion strains the crystal by up to 1.3% and shifts atoms by up to 0.04 Å, which is averaged out in the structure that is given."]}}